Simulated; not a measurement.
{"formula": "LaPd4Sb", "space_group": "Cmmm", "property": "Mössbauer parameters", "of": {"nucleus": "121Sb"}, "method": {"name": "r²SCAN", "program": "dft", "known_error": "In our tests its isomer shifts missed 16 measured ones by 0.5 mm/s on average, and its quadrupole couplings missed 83 measured ones of various elements, three of them Sb's, by 10% in the median."}, "notes": ["The parameters are for atoms at rest. Velocities are for the γ ray of 37.13 keV. The coupling is eQVzz, for the ground level's tabulated quadrupole moment Q of −543 mb (Stone, IAEA, INDC(NDS)-0833, 2021).", "The isomer shift is against InSb, from the density at the nucleus by a straight line that is fitted to the measured shifts of 16 sites. In our tests that line put InSb itself at +0.47 mm/s, and not at zero. How well it ranks similar crystals hasn't been tested.", "Spin–orbit coupling is left out, which can move the gradients at and beside Sb. In our tests it moved some heavy elements' by next to nothing, and Bi's in Bi₂Se₃ by over half."], "structure": {"cell": {"a": 5.596, "b": 9.062, "c": 4.61}, "sites": [["La", "2a", 0, 0, 0], ["Pd", "4f", 0.25, 0.25, 0.5], ["Pd", "4i", 0, 0.3338, 0], ["Sb", "2c", 0.5, 0, 0.5]], "relaxed_in": "r²SCAN", "starting_structure": "a guess, made by putting other elements into another crystal's structure, and relaxing or resizing it with learned potentials"}, "values": {"sites": {"Sb": {"isomer_shift_mm_per_s": 2.58, "quadrupole_coupling_mm_per_s": 2.34, "Vzz_1e21_V_per_m2": -5.33, "asymmetry": 0.65, "Vzz_axis": "along a"}}}, "ground_state": {"method": "r²SCAN", "program": "dft", "energy_above_hull_meV_per_atom": 0, "magnetic_order": "none"}, "notes_on_the_results": {"notes": ["By Löwdin's projections, Sb's valence shell holds 1.48 s and 3.53 p electrons, of which the p orbital along the axis of Vzz holds 1.23 electrons, and the two across it 1.15 each on average. These counts move charge from anions to cations, so they compare only between sites with like neighbours, and to about 0.03 electron. In our tests an imbalance of under 0.2 electron followed the gradient poorly. In a few test crystals an s electron was worth about −19 mm/s of shift, and a p electron +1."]}, "run_times": {"this_property": ["r²SCAN single point with electric field gradients, 2 runs (6 atoms): 14 s (1,728 k-points) and 22 s (3,240 k-points) on 16 vCPUs (AMD EPYC).", "r²SCAN single point (6 atoms, 768 k-points): 36 s on 4 vCPUs (AMD EPYC).", "Together these used 12 vCPU-minutes."]}}